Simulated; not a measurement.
{"formula": "Sr2Pt(OH)8", "space_group": "P2_1/c", "property": "surface energy and band edges", "of": {"face": "(0 0 1)", "termination": "H, with O at 0.56 Å, Sr at 0.99 Å, half a plane of O4H2 at 1.84 Å, 2 H at 2.28 Å, O at 2.48 Å, H at 2.75 Å, Pt at 3.17 Å, O at 3.32 Å and Sr at 3.75 Å beneath it as cut"}, "method": {"name": "r²SCAN on a slab", "program": "dft"}, "notes": ["The cut isn't flat, but goes round some atoms.", "The cut breaks 18.2 Sr–O (2.56 to 2.75 Å) bonds per nm², besides 9.1 H···O (1.64 to 2.24 Å) hydrogen bonds, for the two new faces together.", "The slab is bare and stoichiometric. A learned potential (PET-OMat) chose its cut and starting positions, from which r²SCAN relaxed it.", "The values leave out spin–orbit coupling.", "The remaining notes are on the crystal's structure and ground state.", "In our tests on compounds of Rh, Ir, Pd, Pt or Au with oxygen or a halogen, the gap in r²SCAN was typically 30 to 50% narrower than HSE06's, which may itself be too wide."], "caution": "Some of these results are doubtful; see the notes after them.", "values": {"surface_energy_J_per_m2": null, "ionisation_energy_eV": null, "electron_affinity_eV": null}, "structure": {"cell": {"a": 5.973, "b": 11.013, "c": 5.987, "beta": 113.07}, "sites": [["Sr", "4e", 0.2726, 0.1277, 0.6049], ["Pt", "2a", 0, 0, 0], ["O", "4e", 0.0173, 0.1691, 0.8747], ["O", "4e", 0.118, 0.5616, 0.2478], ["O", "4e", 0.3471, 0.0263, 0.2354], ["O", "4e", 0.4423, 0.7298, 0.4725], ["H", "4e", 0.1471, 0.6924, 0.734], ["H", "4e", 0.2398, 0.6253, 0.3354], ["H", "4e", 0.3643, 0.7396, 0.0751], ["H", "4e", 0.4106, 0.0872, 0.1586]], "relaxed_in": "r²SCAN", "starting_structure": "a calculated one from the Materials Project", "slab": {"atoms": 76, "thickness_A": 11.0, "surface_cell": {"a": 5.97, "b": 11.01, "gamma": 90.0}}}, "ground_state": {"method": "r²SCAN", "program": "dft", "energy_above_hull_meV_per_atom": 0, "magnetic_order": "none"}, "notes_on_the_results": {"notes": ["More than 3.5 Å below the face, neighbouring atoms move 1.2 Å against each other as the slab relaxes, so it may no longer be a piece of this crystal. So its figures are unreliable, and none is given as a value."], "on_the_method": {"known_error": "None applies, since it gives no value."}}, "run_times": {"this_property": ["The learned potential PET-OMat, first guess at the structure, which DFT may not use (38 atoms): 9 s on 4 vCPUs (Intel Xeon).", "The learned potential PET-OMat, screening and relaxations of candidate slabs, 4 runs: from 3.1 min (at most 128 atoms, 1 face) to 17 min (at most 128 atoms, 10 faces) on 16 vCPUs (AMD EPYC), summing to 39 min.", "r²SCAN relaxation in a fixed cell, 5 runs (cell with vacuum): from 16 s (38 atoms, 9 k-points, 7 steps) to 59 s (76 atoms, 6 k-points, 10 steps) on 16 vCPUs (AMD EPYC), summing to 3.0 min.", "r²SCAN single point, 9 runs: from 9 s (38 atoms, 40 k-points) to 34 s (114 atoms, 8 k-points, cell with vacuum) on 16 vCPUs (AMD EPYC), summing to 2.9 min.", "r²SCAN single point (38 atoms, 9 k-points, cell with vacuum): 24 s on 4 vCPUs (AMD EPYC).", "r²SCAN single point with band energies, 2 runs (cell with vacuum): 65 s (76 atoms, 16 k-points, bands at 38 k-points) and 70 s (114 atoms, 8 k-points, bands at 18 k-points) on 16 vCPUs (AMD EPYC).", "r²SCAN single point with band energies, 2 runs (38 atoms, bands at 1 k-point): 12 s (18 k-points) and 14 s (20 k-points) on 4 vCPUs (AMD EPYC).", "HSE06 single point with band energies (38 atoms, 18 k-points, bands at 4 k-points): 20 s on 16 vCPUs (AMD EPYC).", "HSE06 single point, 2 runs (cell with vacuum): 31 s (38 atoms, 9 k-points) and 1.7 min (76 atoms, 6 k-points) on 16 vCPUs (AMD EPYC).", "Together these used 13 vCPU-hours.", "These runs were for 3 cuts of its faces together."]}}